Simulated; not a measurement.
{"formula": "LaMgB5O10", "space_group": "P2_1/c", "property": "dielectric response", "method": {"name": "r²SCAN perturbation theory, at 0 K", "program": "dft", "known_error": "In our tests against measurements, in r²SCAN, electronic permittivities of main-group and closed-shell compounds were typically 4% too high (65 crystals), and static ones under 20 were 4% off (85, mostly measured at room temperature)."}, "notes": ["The indices and the reflectance, at normal incidence, hold well below the gap and above the vibrations, and the polarisability is by Clausius and Mossotti's relation. A single permittivity is a mean over directions, and the single index and the reflectance follow from the mean electronic permittivity. The principal indices are listed lowest first, and the birefringence is their spread.", "Tensors have x along a and y in the plane of a and b, and a Born tensor is that of the atom at its site's listed position, with a row for each direction of the field. An element's sites are numbered in the structure's order.", "The listed frequencies are harmonic, at Γ and transverse, with each degenerate set given once. Stability away from Γ wasn't calculated.", "The remaining notes are on the crystal's structure and ground state.", "The gap in r²SCAN is typically 20 to 30% too narrow, by our tests."], "structure": {"cell": {"a": 8.815, "b": 7.611, "c": 12.689, "beta": 131.69}, "sites": [["La", "4e", 0.0514, 0.1887, 0.2348], ["Mg", "4e", 0.4889, 0.5872, 0.8793], ["B", "4e", 0.0984, 0.6707, 0.6116], ["B", "4e", 0.1594, 0.5934, 0.0103], ["B", "4e", 0.2683, 0.0335, 0.0517], ["B", "4e", 0.3582, 0.585, 0.2702], ["B", "4e", 0.4881, 0.1851, 0.9159], ["O", "4e", 0.0318, 0.7201, 0.9927], ["O", "4e", 0.0811, 0.1043, 0.9137], ["O", "4e", 0.1238, 0.5346, 0.8954], ["O", "4e", 0.2187, 0.7237, 0.243], ["O", "4e", 0.233, 0.5226, 0.6454], ["O", "4e", 0.318, 0.627, 0.5101], ["O", "4e", 0.3247, 0.5373, 0.1424], ["O", "4e", 0.327, 0.0771, 0.8166], ["O", "4e", 0.4367, 0.1559, 0.1237], ["O", "4e", 0.4392, 0.1524, 0.4314]], "relaxed_in": "r²SCAN", "starting_structure": "a measured one from the Crystallography Open Database"}, "values": {"static_permittivity": 8.87, "electronic_permittivity": 3.08, "ionic_permittivity": 5.79, "refractive_index": 1.75, "principal_refractive_indices": [1.739, 1.754, 1.771], "birefringence": 0.032, "reflectance_below_the_gap": 0.075, "electronic_polarisability_Å3_per_formula_unit": 15.5, "static_permittivity_tensor": [[8.65, 0, 0.96], [0, 8.38, 0], [0.96, 0, 9.59]], "electronic_permittivity_tensor": [[3.03, 0, 0.02], [0, 3.08, 0], [0.02, 0, 3.13]], "born_charges_e": [{"site": "La", "mean": 4.13, "tensor": [[3.9, 0.17, 0], [0.19, 4.2, -0.27], [-0.11, -0.25, 4.31]]}, {"site": "Mg", "mean": 2.22, "tensor": [[2.03, -0.1, 0.04], [-0.11, 2.37, -0.05], [0.08, -0.01, 2.26]]}, {"site": "B1", "mean": 2.43, "tensor": [[2.53, 0.18, -0.18], [0.18, 2.52, 0.04], [-0.1, -0.02, 2.24]]}, {"site": "B2", "mean": 2.24, "tensor": [[1.82, -0.47, -0.28], [-0.67, 1.91, -0.02], [-0.29, 0.08, 2.98]]}, {"site": "B3", "mean": 2.52, "tensor": [[2.75, 0.05, 0.02], [0, 2.25, -0.12], [0.25, -0.08, 2.57]]}, {"site": "B4", "mean": 2.5, "tensor": [[2.28, -0.09, 0.09], [-0.02, 2.49, -0.38], [-0.02, -0.13, 2.73]]}, {"site": "B5", "mean": 2.14, "tensor": [[2.28, -0.62, 0.79], [-0.42, 2.38, 0.34], [0.88, 0.23, 1.76]]}, {"site": "O1", "mean": -1.76, "tensor": [[-1.6, 0.56, 0.48], [0.58, -1.8, -0.18], [0.44, -0.27, -1.88]]}, {"site": "O2", "mean": -1.93, "tensor": [[-1.99, 0.31, -0.24], [0.27, -1.79, 0.42], [-0.2, 0.34, -2.0]]}, {"site": "O3", "mean": -2.05, "tensor": [[-1.4, 0.47, 0.47], [0.56, -2.22, -0.43], [0.58, -0.46, -2.51]]}, {"site": "O4", "mean": -1.82, "tensor": [[-1.93, 0.31, -0.04], [0.34, -1.81, 0.51], [-0.08, 0.44, -1.73]]}, {"site": "O5", "mean": -1.81, "tensor": [[-2.14, 0.47, 0.38], [0.4, -1.69, -0.02], [0.29, -0.09, -1.59]]}, {"site": "O6", "mean": -1.79, "tensor": [[-2.12, -0.62, -0.57], [-0.51, -1.68, 0.06], [-0.62, 0.02, -1.58]]}, {"site": "O7", "mean": -1.71, "tensor": [[-1.36, 0.26, 0.22], [0.25, -1.15, 0.29], [0.18, 0.08, -2.62]]}, {"site": "O8", "mean": -1.72, "tensor": [[-1.5, 0.37, -0.37], [0.33, -2.14, -0.55], [-0.34, -0.6, -1.54]]}, {"site": "O9", "mean": -1.77, "tensor": [[-1.82, -0.24, -0.61], [-0.23, -1.66, -0.16], [-0.66, -0.08, -1.81]]}, {"site": "O10", "mean": -1.82, "tensor": [[-1.72, -0.36, -0.22], [-0.36, -2.16, 0.14], [-0.27, 0.13, -1.57]]}], "infrared_active_frequencies_cm-1": [110, 118, 123, 136, 156, 158, 171, 175, 180, 189, 192, 198, 209, 220, 230, 233, 239, 244, 261, 275, 281, 286, 302, 307, 318, 322, 345, 352, 356, 365, 368, 380, 387, 391, 393, 415, 429, 441, 446, 464, 465, 479, 493, 509, 516, 532, 533, 576, 579, 583, 604, 631, 631, 637, 644, 645, 668, 673, 698, 702, 703, 727, 729, 746, 748, 774, 787, 829, 852, 867, 873, 888, 889, 909, 917, 926, 942, 957, 962, 975, 976, 995, 1008, 1050, 1065, 1076, 1082, 1106, 1107, 1130, 1133, 1303, 1309, 1345, 1349, 1377, 1383, 1415, 1460], "permittivity_that_each_adds": [0.0, 0.31, 0.01, 0.72, 0.1, 0.21, 0.03, 0.06, 0.05, 0.68, 0.05, 0.61, 0.01, 0.09, 0.05, 0.28, 0.01, 0.0, 0.0, 0.03, 0.16, 0.28, 0.05, 0.01, 0.06, 0.05, 0.01, 0.0, 0.07, 0.0, 0.05, 0.02, 0.04, 0.0, 0.03, 0.0, 0.02, 0.01, 0.0, 0.01, 0.05, 0.0, 0.02, 0.0, 0.01, 0.0, 0.0, 0.0, 0.01, 0.01, 0.09, 0.01, 0.03, 0.02, 0.02, 0.0, 0.0, 0.0, 0.05, 0.01, 0.01, 0.01, 0.01, 0.02, 0.0, 0.0, 0.0, 0.03, 0.01, 0.0, 0.19, 0.18, 0.09, 0.02, 0.03, 0.11, 0.02, 0.1, 0.02, 0.01, 0.01, 0.0, 0.0, 0.0, 0.0, 0.0, 0.04, 0.02, 0.08, 0.02, 0.02, 0.04, 0.05, 0.02, 0.01, 0.06, 0.01, 0.03, 0.0], "other_optical_frequencies_cm-1": [91, 104, 105, 118, 127, 145, 149, 168, 180, 188, 189, 195, 198, 209, 213, 222, 223, 232, 235, 249, 253, 266, 273, 276, 296, 300, 306, 318, 323, 332, 332, 339, 347, 358, 364, 365, 405, 414, 416, 424, 445, 446, 468, 473, 498, 501, 515, 519, 531, 543, 554, 564, 570, 608, 612, 626, 654, 656, 661, 678, 678, 696, 702, 715, 724, 743, 752, 764, 767, 801, 801, 850, 854, 877, 883, 899, 904, 926, 926, 956, 960, 960, 965, 1006, 1017, 1022, 1036, 1054, 1082, 1092, 1099, 1101, 1106, 1136, 1305, 1316, 1329, 1332, 1384, 1397, 1413, 1413], "highest_polar_longitudinal_frequency_cm-1": 1468}, "ground_state": {"method": "r²SCAN", "program": "dft", "energy_above_hull_meV_per_atom": 0, "magnetic_order": "none"}, "notes_on_the_results": {"notes": ["Of the 5.79 that the ions add to the mean permittivity, 0.72 comes from the vibration at 136 cm⁻¹ (kinetic energy 51% La and 32% O), 0.68 from that at 189 cm⁻¹ (49% O, 28% La, 12% B and 10% Mg) and 0.61 from that at 198 cm⁻¹ (48% Mg and 39% O). The lowest vibration that adds 0.1 or more is at 118 cm⁻¹ (58% La and 30% O), and adds 0.31. The polar vibrations' mean frequency, weighted by what each adds and taken over inverse squares, is 208 cm⁻¹.", "The lowest optical vibration's kinetic energy is 79% La and 17% O, and the highest one's 72% B and 28% O.", "The structure's symmetry forbids piezoelectricity."]}, "run_times": {"this_property": ["r²SCAN DFPT Γ-point phonons, permittivity and Born charges with their ground state (68 atoms, 3×3×3 k-mesh, further k-points of its own for the field's response): 5.1 min on 16 vCPUs (AMD EPYC)."]}}